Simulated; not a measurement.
{"formula": "Hg3SeS2", "space_group": "Cc", "property": "band gap", "method": {"name": "HSE06, without phonons or spin–orbit coupling, but for the values that name the coupling", "program": "dft"}, "notes": ["The change that spin–orbit coupling makes to the gap is from HSE06 made self-consistent with it."], "caution": "Some of these results are doubtful; see the notes after them.", "structure": {"cell": {"a": 7.319, "b": 12.686, "c": 7.314, "beta": 109.46}, "sites": [["Hg", "4a", 0, 0.0821, 0], ["Hg", "4a", 0.0131, 0.2441, 0.5035], ["Hg", "4a", 0.0138, 0.4093, 0.0145], ["Se", "4a", 0.3844, 0.0843, 0.1299], ["S", "4a", 0.3835, 0.2535, 0.632], ["S", "4a", 0.3836, 0.4171, 0.1302]], "relaxed_in": "r²SCAN+rVV10", "starting_structure": "a calculated one from the Alexandria database"}, "values": {"band_gap_eV": 0.17, "gap_type": "direct", "valence_top_at": "Γ", "conduction_bottom_at": "Γ", "least_direct_gap_eV": 0.17, "band_gap_with_spin_orbit_eV": 0.14, "least_direct_gap_with_spin_orbit_eV": 0.14}, "ground_state": {"method": "r²SCAN+rVV10", "program": "dft", "energy_above_hull_meV_per_atom": 38, "band_gap_eV": 0.0, "band_gap_with_spin_orbit_eV": 0.0, "magnetic_order": "none"}, "notes_on_the_results": {"notes": ["In so narrow a gap the coupling may have inverted the bands, which this calculation doesn't check.", "The remaining notes are on the crystal's structure and ground state.", "The ground state's bands, in r²SCAN+rVV10, touch or overlap only slightly, and that functional can close a real gap."], "on_the_method": {"known_error": "In our tests on 27 semiconductors to which it gave under 1 eV, HSE06 missed the measured gap by 0.2 eV on average."}}, "run_times": {"this_property": ["HSE06 single point with band energies, 9 runs (12 atoms): from 26 s (18 k-points, bands at 1 k-point) to 79 s (60 k-points, bands at 5 k-points) on 16 vCPUs, summing to 8.2 min.", "HSE06+SOC single point with band energies, 4 runs (12 atoms, 36 k-points): from 4.2 min (bands at 5 k-points) to 7.0 min (bands at 1 k-point) on 32 vCPUs, summing to 21 min.", "Together these used 13 vCPU-hours."]}}